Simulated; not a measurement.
{"formula": "Sr5In3", "space_group": "I4/mcm", "property": "Bader charges", "method": {"name": "r²SCAN, with Bader's analysis of the density", "program": "our DFT code", "known_error": "In our tests on over 100 crystals, our DFT code's and VASP's mean charges of an element differed by 0.01 e in the median, and by about 0.3 e at most, in perchlorates, where our DFT code's match a calculation with all the electrons."}, "notes": ["Sites are numbered by element in the order of the structure's list, and are given only where an element's atoms differ by 0.05 e or more.", "A Bader charge is not an oxidation state: in a salt it's usually smaller, and in an alloy it also counts how the atoms share the space.", "Our own script averages the atoms' charges, and gives any maximum of the density on a bond between two like atoms of a non-metal or metalloid to those atoms."], "caution": "Some of these results are doubtful; see the notes after them.", "values": {"mean_charges_e": null}, "structure": {"cell": {"a": 8.778, "c": 16.511}, "sites": [["Sr", "4c", 0, 0, 0], ["Sr", "16l", 0.1772, 0.6772, 0.1446], ["In", "4a", 0, 0, 0.25], ["In", "8h", 0.3865, 0.8865, 0]], "relaxed_in": "r²SCAN", "starting_structure": "a measured one from the Crystallography Open Database"}, "ground_state": {"method": "r²SCAN", "program": "our DFT code", "energy_above_hull_meV_per_atom": 9, "magnetic_order": "ferromagnetic"}, "notes_on_the_results": {"notes": ["A run for this analysis departs from the ground state's: a moment differs by 0.31 μB. So one of the two isn't converged, or they are in different states. For that reason its figures, which follow, don't count as the crystal's values.", "Bader charges, in e, as each element's mean: Sr +1.24 and In −2.07.", "Where an element's atoms differ, their charges by site are: In1 −2.66 and In2 −1.77.", "The atoms' regions have mean volumes, in Å³, of: Sr 26.1 and In 62.5.", "The remaining notes are on the crystal's structure and ground state.", "DFT often gives a metal weak moments that the real one lacks, so this one's may not be real."]}, "run_times": {"this_property": ["Our DFT code, r²SCAN single point with Bader charges, 2 runs (16 atoms, 147 k-points, spin-polarised): 53 to 56 s each on 16 vCPUs (AMD EPYC)."]}}